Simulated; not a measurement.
{"formula": "AlN", "crystal": "AlN", "space_group": "P6_3mc", "property": "how much a point defect lowers the lattice thermal conductivity", "of": {"defect": "Cr on Al's site", "site": "2b (0.3333, 0.6667, 0.0017)", "charge": -1, "unpaired_electrons": 4, "guest's_distance_from_that_site_in_r²SCAN_Å": 0.01, "masses_amu": {"Cr": 52.0, "Al": 27.0}, "1e20_per_cm3_as_percent_of_the_atoms": 0.1}, "series": ["Defects on Al's site in AlN, at a charge of −1, as scatterers of heat", "Cr on Al's site in AlN, at each charge, as a scatterer of heat", "Cr on Al's site in different crystals, at a charge of −1, as a scatterer of heat"], "method": {"programs": "VASP 6.6.1 for the forces, phono3py 4.13 for three-phonon scattering and the Boltzmann equation, FourPhonon 1.3 for four-phonon scattering, and our own scripts for the sum over the three lowest branches, isotope scattering (by Tamura's formula), relaxations, force constants and T-matrix", "steps": ["The defect's spin and starting structure were taken from a separate search of ours in VASP, among several structures. By that search's energies in r²SCAN, set against HSE06's band edges, this is its stable charge for Fermi levels from 3.91 to 5.11 eV above the valence-band top, in a gap of 5.6 eV.", "It was relaxed in r²SCAN in supercells of 72 and 192 sites, and from r²SCAN's structure in HSE06 and in PBEsol in 72, each at that method's own lattice constants, in a uniform background charge, with its spin held. Since one k-point can distort a defect in the small supercell, r²SCAN relaxed it there with 3 symmetric ones, and the force that one alone then leaves was taken out of the other two methods' relaxations. Its distances and stretching constants are given for the large supercell in r²SCAN, and for the small one in the other two. ", "In each of those, force constants were calculated for the guest and its first neighbours, and for any far-moved or spin-bearing atoms and their neighbours, by moves of ±0.02 Å, with symmetry used for equivalent atoms. In r²SCAN's small supercell that was done for the nearest 18 atoms, out to about the second neighbours, and every method takes the outer ones' part from there. HSE06 and PBEsol take the change from the small supercell to the large one from r²SCAN. Further out, to about 9 Å, the change in the force constants comes from the defect's strain and the pure crystal's third-order constants.", "Each phonon's rate of scattering is the T-matrix's, which holds to all orders for one defect in an endless crystal (after Mingo and others, 2010). It's averaged over the defect's orientations, multiplied by the concentration, and added to the phonon's other rates. A rate that is given for a frequency is a weighted mean over the phonons within about 12% of it, each scaled to it as the fourth power (or within about 20% and as the square, for the pure crystal's). So near a sharp resonance it can be far from the rate at that very frequency. Mass and bonds interfere, so their separate parts don't add up to the whole. A resonance here is a frequency at which one scattering channel's phase shift rises through an odd multiple of π/2, where that channel scatters as strongly as it can. It may be sharp or very broad, and is counted only if the shift goes on by at least 0.1π before it falls back. The shifts are found with the crystal's spectrum smoothed over about 0.2% of its highest frequency, so a resonance that needs a sharper feature of that spectrum, such as a flat band's edge, isn't counted. In 200 tests on coarser grids of frequencies and wavevectors, 96% gave the same result within 3%. In the others the lowest resonance moved by up to 60%, or was found on only one grid.", "The pure crystal was relaxed in each method, at 0 K and with no thermal expansion. HSE06's was relaxed in r²SCAN with the hybrid's change in the forces and stress added, as found in a supercell of 72 atoms.", "Its harmonic force constants come from moving each atom by ±0.02 Å, in r²SCAN in a supercell of 192 atoms. HSE06's and PBEsol's are those, plus the method's own difference from r²SCAN in 72 atoms. Each supercell has one k-point, away from Γ, and a cutoff of 420 eV. The dipoles' long-range part has VASP's Born charges in PBEsol, and the electronic permittivity in r²SCAN from our DFT code. It's multiplied by 1.01 in HSE06 and 0.92 in PBEsol, as fitted to their distant force constants.", "Its third- and fourth-order constants were fitted to the forces in small, randomly shaken supercells, in r²SCAN and in PBEsol. HSE06 has no fit of its own. It takes r²SCAN's, with the third order multiplied by 0.99, the ratio of the two methods' cubic forces in one shaken supercell.", "The conductivity is the lattice's alone, with three-phonon, four-phonon and natural isotope scattering, and is a mean over directions unless one is named. Relaxation times were summed over a mesh of 10,625 wavevectors, except in the three lowest branches, which our own script summed over 6,000 distinct ones that crowd towards Γ. There the three- and four-phonon rates are interpolated, with the three-phonon ones near Γ calculated on meshes two and four times as fine. For longer waves than were calculated, both are taken to fall as the square of the frequency. What the full solution of the Boltzmann equation adds to the relaxation times' result was taken from a mesh of 2,025 wavevectors, and the tunnelling between branches was added."], "known_error": "This method missed our pass mark against measurements at 300 K. For 11 impurities that give few free carriers, r²SCAN's added thermal resistivity is typically off by a factor of 1.6, either way, where the mark was 1.5. The worst three are off by 2.5 to 3, and the conductivity itself typically by 22%. Of 21 pairs of their samples that differ clearly, 15 are in the right order. A twelfth impurity gave no result. It's much worse for dopants that give free carriers. For five in Si, 3C-SiC and GaN, the measured added resistivity is typically four times r²SCAN's, and can be far more, probably because the carriers' own scattering is left out. So these values aren't those of a crystal with that many free carriers. The change in the force constants is cut off beyond the nearest atoms, in every method alike. Against r²SCAN's own forces for a frozen sound wave, on ten dopants, that put the bonds' part of the scattering off by about 10% in the middle of the acoustic band, and by a typical factor of 1.5 (2.7 at worst) at the lowest frequencies tested, either way. Against published calculations of 12 defects, r²SCAN's added resistivity is within 40% for nine. For three shallow dopants it's about two to four times smaller than theirs, which we haven't explained."}, "results": {"r²SCAN": {"mean_conductivity_at_300_K_without_free_carriers_W_per_m_K": {"pure": 339, "1e17 per cm³": 337, "1e18 per cm³": 324, "1e19 per cm³": 264, "1e20 per cm³": 131, "1e21 per cm³": 40.0}, "defects_per_cm3_that_lower_it_by": {"a tenth": 3e+18, "half": 5.3e+19}, "with_1e20_defects_per_cm3": {"fall_at_300_K_percent": 61, "added_thermal_resistivity_at_300_K_m_K_per_kW": 4.7, "conductivity_at_300_K_with_part_of_the_scattering_W_per_m_K": {"the change of mass alone": 237, "the change of the bonds alone": 146}, "other_conductivities_W_per_m_K": {"across c, at 300 K": {"pure": 347, "with_defects": 129}, "along c, at 300 K": {"pure": 324, "with_defects": 137}, "at 200 K": {"pure": 724, "with_defects": 177}, "at 400 K": {"pure": 219, "with_defects": 106}, "at 600 K": {"pure": 129, "with_defects": 76.9}, "with boundaries that limit free paths to 20 nm, at 300 K": {"pure": 36.8, "with_defects": 28.8}, "with boundaries that limit free paths to 100 nm, at 300 K": {"pure": 103, "with_defects": 58.9}, "with boundaries that limit free paths to 1000 nm, at 300 K": {"pure": 227, "with_defects": 90.0}}, "below_which_half_of_the_heat_is_carried_by_relaxation_times_at_300_K": {"frequency_THz": {"pure": 5.4}, "free_path_nm": {"pure": 280}}, "mean_scattering_rates_of_phonons_at_300_K_per_ns": {"2 THz": {"by_the_defects": 2.4, "by_their_mass_alone": 0.11, "by_their_bonds_alone": 1.5, "in_the_pure_crystal": 3.2}, "3 THz": {"by_the_defects": 110, "by_their_mass_alone": 0.63, "by_their_bonds_alone": 14, "in_the_pure_crystal": 7.0}, "4 THz": {"by_the_defects": 110, "by_their_mass_alone": 2.6, "by_their_bonds_alone": 190, "in_the_pure_crystal": 13}, "6 THz": {"by_the_defects": 98, "by_their_mass_alone": 35, "by_their_bonds_alone": 110, "in_the_pure_crystal": 32}, "8 THz": {"by_the_defects": 92, "by_their_mass_alone": 49, "by_their_bonds_alone": 92, "in_the_pure_crystal": 63}, "12 THz": {"by_the_defects": 110, "by_their_mass_alone": 37, "by_their_bonds_alone": 89, "in_the_pure_crystal": 150}}}, "lowest_resonance": {"frequency_THz": 3.4}, "the_guest's_neighbours": [{"to": "1 N", "distance_Å": 2.02, "stretching_constant_eV_per_Å2": 8.8}, {"to": "3 N", "distance_Å": 2.06, "stretching_constant_eV_per_Å2": 5.0}], "Al's_neighbours_in_the_pure_crystal": [{"to": "3 N", "distance_Å": 1.89, "stretching_constant_eV_per_Å2": 9.0}, {"to": "1 N", "distance_Å": 1.9, "stretching_constant_eV_per_Å2": 8.2}], "principal_stiffnesses_against_moving_that_atom_alone_eV_per_Å2": {"Cr": [7.6, 7.6, 16.7], "Al in the pure crystal": [20.8, 23.0, 23.0]}}, "HSE06": {"mean_conductivity_at_300_K_without_free_carriers_W_per_m_K": {"pure": 334, "1e17 per cm³": 333, "1e18 per cm³": 322, "1e19 per cm³": 263, "1e20 per cm³": 136, "1e21 per cm³": 43.1}, "defects_per_cm3_that_lower_it_by": {"a tenth": 3.3e+18, "half": 5.8e+19}, "with_1e20_defects_per_cm3": {"fall_at_300_K_percent": 59, "added_thermal_resistivity_at_300_K_m_K_per_kW": 4.4, "conductivity_at_300_K_with_part_of_the_scattering_W_per_m_K": {"the change of mass alone": 234, "the change of the bonds alone": 154}, "other_conductivities_W_per_m_K": {"across c, at 300 K": {"pure": 342, "with_defects": 133}, "along c, at 300 K": {"pure": 320, "with_defects": 141}, "at 200 K": {"pure": 712, "with_defects": 187}, "at 400 K": {"pure": 216, "with_defects": 108}, "at 600 K": {"pure": 127, "with_defects": 77.7}, "with boundaries that limit free paths to 20 nm, at 300 K": {"pure": 36.8, "with_defects": 28.5}, "with boundaries that limit free paths to 100 nm, at 300 K": {"pure": 102, "with_defects": 57.6}, "with boundaries that limit free paths to 1000 nm, at 300 K": {"pure": 224, "with_defects": 89.7}}, "below_which_half_of_the_heat_is_carried_by_relaxation_times_at_300_K": {"frequency_THz": {"pure": 5.3}, "free_path_nm": {"pure": 280}}, "mean_scattering_rates_of_phonons_at_300_K_per_ns": {"2 THz": {"by_the_defects": 1.5, "by_their_mass_alone": 0.11, "by_their_bonds_alone": 1.1, "in_the_pure_crystal": 3.3}, "3 THz": {"by_the_defects": 18, "by_their_mass_alone": 0.65, "by_their_bonds_alone": 7.0, "in_the_pure_crystal": 7.1}, "4 THz": {"by_the_defects": 330, "by_their_mass_alone": 2.7, "by_their_bonds_alone": 39, "in_the_pure_crystal": 14}, "6 THz": {"by_the_defects": 110, "by_their_mass_alone": 37, "by_their_bonds_alone": 170, "in_the_pure_crystal": 32}, "8 THz": {"by_the_defects": 93, "by_their_mass_alone": 47, "by_their_bonds_alone": 96, "in_the_pure_crystal": 65}, "12 THz": {"by_the_defects": 110, "by_their_mass_alone": 37, "by_their_bonds_alone": 85, "in_the_pure_crystal": 150}}}, "lowest_resonance": {"frequency_THz": 4.0}, "the_guest's_neighbours": [{"to": "1 N", "distance_Å": 2.02, "stretching_constant_eV_per_Å2": 8.9}, {"to": "3 N", "distance_Å": 2.06, "stretching_constant_eV_per_Å2": 4.9}], "Al's_neighbours_in_the_pure_crystal": [{"to": "3 N", "distance_Å": 1.89, "stretching_constant_eV_per_Å2": 8.8}, {"to": "1 N", "distance_Å": 1.9, "stretching_constant_eV_per_Å2": 7.9}], "principal_stiffnesses_against_moving_that_atom_alone_eV_per_Å2": {"Cr": [8.4, 8.4, 16.8], "Al in the pure crystal": [20.6, 22.8, 22.8]}}, "PBEsol": {"mean_conductivity_at_300_K_without_free_carriers_W_per_m_K": {"pure": 308, "1e17 per cm³": 306, "1e18 per cm³": 294, "1e19 per cm³": 235, "1e20 per cm³": 113, "1e21 per cm³": 32.7}, "defects_per_cm3_that_lower_it_by": {"a tenth": 2.7e+18, "half": 4.7e+19}, "with_1e20_defects_per_cm3": {"fall_at_300_K_percent": 63, "added_thermal_resistivity_at_300_K_m_K_per_kW": 5.6, "conductivity_at_300_K_with_part_of_the_scattering_W_per_m_K": {"the change of mass alone": 217, "the change of the bonds alone": 123}, "other_conductivities_W_per_m_K": {"across c, at 300 K": {"pure": 314, "with_defects": 109}, "along c, at 300 K": {"pure": 297, "with_defects": 120}, "at 200 K": {"pure": 644, "with_defects": 146}, "at 400 K": {"pure": 201, "with_defects": 92.3}, "at 600 K": {"pure": 118, "with_defects": 68.0}, "with boundaries that limit free paths to 20 nm, at 300 K": {"pure": 35.5, "with_defects": 27.5}, "with boundaries that limit free paths to 100 nm, at 300 K": {"pure": 97.6, "with_defects": 54.7}, "with boundaries that limit free paths to 1000 nm, at 300 K": {"pure": 211, "with_defects": 81.0}}, "below_which_half_of_the_heat_is_carried_by_relaxation_times_at_300_K": {"frequency_THz": {"pure": 5.2}, "free_path_nm": {"pure": 260}}, "mean_scattering_rates_of_phonons_at_300_K_per_ns": {"2 THz": {"by_the_defects": 5.3, "by_their_mass_alone": 0.13, "by_their_bonds_alone": 3.2, "in_the_pure_crystal": 3.7}, "3 THz": {"by_the_defects": 380, "by_their_mass_alone": 0.77, "by_their_bonds_alone": 37, "in_the_pure_crystal": 7.8}, "4 THz": {"by_the_defects": 78, "by_their_mass_alone": 3.3, "by_their_bonds_alone": 310, "in_the_pure_crystal": 15}, "6 THz": {"by_the_defects": 110, "by_their_mass_alone": 48, "by_their_bonds_alone": 110, "in_the_pure_crystal": 36}, "8 THz": {"by_the_defects": 99, "by_their_mass_alone": 42, "by_their_bonds_alone": 93, "in_the_pure_crystal": 70}, "12 THz": {"by_the_defects": 110, "by_their_mass_alone": 33, "by_their_bonds_alone": 89, "in_the_pure_crystal": 180}}}, "lowest_resonance": {"frequency_THz": 3.1}, "the_guest's_neighbours": [{"to": "1 N", "distance_Å": 2.0, "stretching_constant_eV_per_Å2": 8.9}, {"to": "3 N", "distance_Å": 2.03, "stretching_constant_eV_per_Å2": 4.8}], "Al's_neighbours_in_the_pure_crystal": [{"to": "3 N", "distance_Å": 1.89, "stretching_constant_eV_per_Å2": 8.8}, {"to": "1 N", "distance_Å": 1.9, "stretching_constant_eV_per_Å2": 7.9}], "principal_stiffnesses_against_moving_that_atom_alone_eV_per_Å2": {"Cr": [7.0, 7.0, 16.5], "Al in the pure crystal": [19.6, 21.8, 21.8]}}}, "agreement": "At 300 K, 1e20 of these defects per cm³ lower the mean conductivity by 61% in r²SCAN, 59% in HSE06 and 63% in PBEsol. So the methods roughly agree on the added resistivity, whose largest value is 1.29 times the smallest. Beside that of the Al that it replaces, the guest's mean stiffness is 52% lower in r²SCAN, 49% lower in HSE06 and 52% lower in PBEsol. In every method the change of the bonds alone scatters more than that of mass. The lowest resonance is at 3.4 THz in r²SCAN, 4.0 THz in HSE06 and 3.1 THz in PBEsol.", "structure": {"host": {"cell_in_Å": {"r²SCAN": {"a": 3.105, "c": 4.976}, "HSE06": {"a": 3.104, "c": 4.975}, "PBEsol": {"a": 3.113, "c": 4.982}}, "sites_in_r²SCAN": [["Al", "2b", 0.3333, 0.6667, 0.0017], ["N", "2b", 0.3333, 0.6667, 0.3833]], "starting_structure": "a measured one from the Crystallography Open Database"}, "the_guest's_place_in_r²SCAN_as_fractions_of_the_cell": [0.334, 0.667, 0.001], "nearby_atoms_in_r²SCAN_in_Å_from_the_guest_with_x_along_a_and_y_in_the_plane_of_a_and_b": [["Cr", 0.0, 0.0, 0.0], ["N", 0.0, 0.0, 2.02], ["N", 1.7, -0.98, -0.63], ["N", 0.0, 1.96, -0.63], ["N", -1.7, -0.98, -0.63], ["N", 0.0, 0.0, -3.04], ["Al", 1.55, -0.9, 2.49], ["Al", 1.57, -0.91, -2.48], ["Al", 0.0, 1.79, 2.49], ["Al", 0.0, 1.82, -2.48], ["Al", -1.56, -0.9, 2.49], ["Al", -1.58, -0.91, -2.48], ["Al", -1.56, 2.69, 0.01], ["Al", 1.56, -2.69, 0.0], ["Al", 3.11, -0.01, 0.01], ["Al", 1.55, 2.69, 0.01], ["Al", -3.11, -0.01, 0.0], ["Al", -1.56, -2.69, 0.0]]}, "notes": {"on all the methods": ["These values are for this defect alone, spread at random, with no clusters or precipitates. The higher concentrations may be far more than the crystal can dissolve.", "A charged defect comes with free carriers or with other defects that balance its charge, and their own scattering is left out, as is any heat that carriers conduct. For a shallow dopant, the free carriers can scatter more than the dopant does.", "The charge's pull on the ions is included only within the supercell. In 16 tests in r²SCAN, carrying it on to 11 Å by Coulomb's law typically raised the added resistivity by about 10% (from −4 to +21%), so it's probably a little low here, unless other charges screen that pull. The rates at the lowest frequencies typically rose by half, and at most nearly threefold, while some others fell. In 56 more tests it moved the lowest resonance by over 10% in about a tenth, and at most by a factor of two.", "Scattering by the defect's spin, or by its hopping between equivalent distortions, is left out.", "Spin–orbit coupling is left out.", "In r²SCAN, the added resistivity at 1e20 per cm³ changes by 1.9% without the finest mesh of wavevectors, by relaxation times, and by 3.9% if the second neighbours' own force constants come from the strain alone.", "The pure crystal's own force constants and scattering rates were calculated once beforehand, in 203 core-hours, which the runs below leave out.", "VASP prints its BRMIX warning once in a charged cell's first, rough run, since that starts from neutral atoms' density. That one is harmless."], "on PBEsol": ["Its highest filled level lies only 0.19 eV below the lowest empty one of that spin. The force constants are sensitive to that gap, and phonons may also scatter by exciting the electrons, which is left out."]}, "run_times": ["r²SCAN relaxation in VASP, 2 runs (72 to 192 atoms): 1,037 to 2,862 s each on 32 vCPUs (AMD EPYC).", "r²SCAN relaxation in VASP (72 atoms): 118 s on 16 vCPUs (Intel Xeon).", "r²SCAN force constants in VASP, 2 runs (72 atoms): 918 to 2,485 s each on 16 vCPUs (AMD EPYC).", "the change in the force constants, and the supercell's stability, 4 runs: 1 to 2 s each on 4 vCPUs (Intel Xeon).", "r²SCAN force constants in VASP, 3 runs (192 atoms): 1,772 to 2,507 s each on 32 vCPUs (AMD EPYC, Intel Xeon).", "the T-matrix, and the Boltzmann equation in phono3py, 3 runs: 206 to 327 s each on 16 vCPUs (AMD EPYC, Intel Xeon).", "the scattering's phase shifts, for any resonances, 3 runs: 83 to 111 s each on 16 vCPUs (AMD EPYC).", "HSE06 relaxation in VASP, 2 runs (72 atoms): 1,045 to 1,556 s each on 16 vCPUs (AMD EPYC, Intel Xeon).", "HSE06 single point, with the orbitals' phases, in VASP (72 atoms): 822 s on 16 vCPUs (AMD EPYC).", "HSE06 force constants in VASP, 2 runs (72 atoms): 4,428 to 28,549 s each on 16 vCPUs (AMD EPYC).", "PBEsol relaxation in VASP (72 atoms): 239 s on 16 vCPUs (AMD EPYC).", "PBEsol force constants in VASP (72 atoms): 576 s on 16 vCPUs (Intel Xeon)."]}